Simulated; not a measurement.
{"formula": "CaB4O7", "space_group": "Pmn2_1", "property": "point defect", "of": {"defect": "Ge on B's site", "site": ["B", "4b", 0.1206, 0.6731, 0.4933]}, "method": {"name": "r²SCAN supercell at one k-point, searched from several starting structures in PBEsol, relaxed in VASP, given its energies by single points in our DFT code, corrected for its size, and set against HSE06's band edges", "program": "VASP 6.6.1 for the supercells' structures, with our DFT code for their energies, our DFT code for the band edges and the permittivity, and pydefect 0.10.1 for the correction", "known_error": "Twenty donors' levels were 0.15 eV from measured ones on average, but the seven deeper than 0.1 eV were 0.4 off and the worst 1.4; formation energies were 0.5 eV off for Schottky and Frenkel pairs, nearly all in halides, and a like calculation of neutral oxygen vacancies was 0.8 eV off. All those tests but the oxygen vacancies' had VASP's energies for the supercells, and not our DFT code's. The cells weren't relaxed again in our DFT code, which would usually change the energies only slightly."}, "notes": ["The remaining notes are on the crystal's structure and ground state.", "A real form can lie above another if it is made at high pressure or temperature. DFT can also misrank two forms, as r²SCAN puts rutile above anatase, and hcp Co above bcc.", "The gap in r²SCAN is typically 20 to 30% too narrow, by our tests."], "caution": "Some of these results are doubtful; see the notes after them.", "structure": {"cell": {"a": 10.583, "b": 4.367, "c": 4.192}, "sites": [["Ca", "2a", 0, 0.1955, 0], ["B", "4b", 0.1206, 0.6731, 0.4933], ["B", "4b", 0.2493, 0.8218, 0.0164], ["O", "2a", 0, 0.7831, 0.6033], ["O", "4b", 0.1336, 0.7229, 0.1529], ["O", "4b", 0.1378, 0.3522, 0.5704], ["O", "4b", 0.2251, 0.8629, 0.6571]], "relaxed_in": "r²SCAN", "starting_structure": "a calculated one from the Materials Project"}, "values": {"host_band_gap_eV": 8.59, "stable_charges": [1, -1, -3], "transition_levels": [{"charges": "+1/-1", "above_valence_band_eV": 4.83, "below_conduction_band_eV": 3.76}, {"charges": "-1/-3", "above_valence_band_eV": 7.05, "below_conduction_band_eV": 1.54}], "formation_energy_with_fermi_level_at_valence_band_top_eV": {"+1": -1.32, "0": 4.32, "-1": 8.34, "-2": 16.18, "-3": 22.43}, "formation_energy_with_fermi_level_in_mid_gap_eV": 2.98, "growth_for_these_energies": {"favours_the_defect": "most", "chemical_potentials_from_elements_at_0_K_eV": {"Ge": 0.0, "B": -2.34}, "in_equilibrium_with": ["elemental Ge", "solid Ca₂B₆O₁₁ from the Materials Project", "solid CaB₆O₁₀ from the Materials Project", "solid GeO₂ from the Materials Project"]}}, "ground_state": {"method": "r²SCAN", "program": "our DFT code", "energy_above_hull_meV_per_atom": 6, "magnetic_order": "none"}, "notes_on_the_results": {"notes": ["Charges from +1 to −3 were calculated, in a supercell of 120 atoms whose images lie 9.5 Å apart. There, at one mean-value k-point, away from Γ, VASP relaxed 21 defect structures with PBEsol, and then, with r²SCAN, the best at each charge that the defect held. A relaxation stops, often at its first step in the second functional, once it is predicted to gain under 4 meV more in the first or 8 meV in the second, and that gain is counted. One that runs out of steps may have up to 50 meV left. The size correction (after Kumagai and Oba) uses a static permittivity of 9.9 to 13.5 by axis. Of two sites it is on the one that is lowest at a charge of +1, by 0.13 eV in PBEsol. Its other charges were started only there, and on another site its levels may differ.", "Aligned by the mean electrostatic potential, HSE06's valence-band top lies 0.89 eV below r²SCAN's, and its conduction-band bottom 0.56 eV above r²SCAN's, whose gap is 7.13 eV with the supercell's settings. Unless it is said below, a deep level stays put while those edges move, so its depth changes by that edge's shift.", "The formation energies and levels are from single points in our DFT code with r²SCAN, at the same k-point, on the structures that VASP relaxed: the perfect cell's and the defect's at charges of +1, 0, −1, −2 and −3. The elements' energies are our DFT code's too, as the chemical potentials are. The structures, the spins and the orbitals that decide which states count are VASP's. So are r²SCAN's own gap and band edges above.", "The level (+1/−1) takes more than one electron at once (negative U), and there the charge 0 lies 0.80 eV higher. The level (−1/−3) takes more than one electron at once (negative U), and there the charge −2 lies 0.80 eV higher.", "At a charge of +1, it has 4 O at 1.71 to 1.78 Å, where B had 4 O at 1.44 to 1.54 Å. At a charge of −1, it has 3 O at 1.78 to 1.86 Å, where B had 4 O at 1.44 to 1.54 Å (of which 1 O is now 2.96 Å away), and lies 1.1 Å off the site. At a charge of −3, it has 2 O at 1.83 to 1.97 Å and 1 B at 1.92 Å, where B had 4 O at 1.44 to 1.54 Å (of which 2 O are now 2.29 to 2.89 Å away), and lies 1.0 Å off the site, and one O atom has moved 1.2 Å away from the defect's site.", "These energies put the crystal 2 meV per atom above its competing phases of other formulas, which is within the functional's error, so it is taken as level with them, which narrows the chemical potentials' range or fixes them.", "O₂ is taken as no richer than at 1000 K and 1 bar, and all else is at 0 K. With the Fermi level less than 1.32 eV above the valence-band top, or less than 1.11 eV below the conduction-band bottom, its energy is below zero, so it would form until it had pushed the Fermi level back. The supercell's shape and volume were held, and the strain around this Ge reaches its images, so the formation energies may be too high or too low.", "The size correction reaches 1.6 eV, so the energy at a charge of −3 is less sure. Only the nearest neighbours are listed, so longer bonds may be left out. HSE06 often makes so wide a gap too narrow, by a few tenths of an eV or, in the widest, by over 2 eV, so levels may lie further from one edge or both than is given, and one just inside the true gap may be missed. The edges' error also passes into the formation energies of charged states, and of those with a shallow or localised carrier.", "The remaining notes are on the crystal's structure and ground state.", "The crystal lies 6 meV per atom above another structure of this formula, one from the Materials Project in space group P2_1/c."]}, "run_times": {"this_property": ["Our DFT code, r²SCAN single point (24 atoms, 60 k-points): 12 s on 4 vCPUs (AMD EPYC).", "Our DFT code, HSE06 single point with band energies (24 atoms, 36 k-points, bands at 2 k-points): 41 s on 16 vCPUs (AMD EPYC).", "Our DFT code, r²SCAN single point with band energies (24 atoms, 147 k-points, bands at 4 k-points): 20 s on 4 vCPUs (AMD EPYC).", "Our DFT code, r²SCAN DFPT Γ-point phonons, permittivity and Born charges with their ground state (24 atoms, 60 k-points, further k-points of its own for the field's response): 46 s on 16 vCPUs (AMD EPYC).", "pydefect, finite-size charge corrections, 22 runs: 2 to 3 s each on 4 vCPUs (AMD EPYC), summing to 52 s.", "Our DFT code, r²SCAN single point, 6 runs (120 atoms, 1 k-point): from 37 s to 2.9 min (spin-polarised, charged cell) on 4 vCPUs (Intel Xeon), summing to 8.5 min.", "Its runs, timed or not, include those on the perfect crystal, and any on an element, but not those behind its hull of competing phases."]}}